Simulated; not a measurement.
{"formula": "Ba2OAtF", "space_group": "C2/m", "property": "refractive index and optical absorption", "method": {"name": "r²SCAN with spin–orbit coupling, by independent particles, with the shift that would give HSE06's gap without the coupling, and without excitons, local fields or phonons", "program": "dft", "known_error": "In our tests it missed 15 measured gaps of compounds of Tl, Pb or Bi by 0.4 eV on average, mostly too low, and eight refractive indices were 4% too high."}, "notes": ["Each transition is smeared by 0.1 eV, which limits how well an onset is placed.", "The remaining notes are on the crystal's structure and ground state.", "Nearly all the compounds of At from which the hull is built are copies of like elements' compounds, so a missing competing phase is likelier than usual.", "Spin–orbit coupling, left out unless a result names it, is strong in At. In our r²SCAN tests it raised four astatides' formation energies by 0.2 eV per At atom, lowered KAtF₄'s by as much, and narrowed the astatides' gaps by up to 0.9 eV.", "The gap in r²SCAN+rVV10 is typically 20 to 30% too narrow, by our tests.", "With spin–orbit coupling a gap in r²SCAN+rVV10 is usually too narrow, so it needn't be nearer the real one than the gap without."], "structure": {"cell": {"a": 14.23, "b": 4.373, "c": 10.707, "beta": 119.28}, "sites": [["Ba", "4i", 0.034, 0, 0.2975], ["Ba", "4i", 0.35, 0, 0.9425], ["O", "4i", 0.468, 0, 0.8259], ["At", "4i", 0.3289, 0, 0.3671], ["F", "4i", 0.155, 0, 0.9326]], "relaxed_in": "r²SCAN+rVV10", "starting_structure": "a guess, made by putting other elements into another crystal's structure, with its cell estimated from like compounds, by learned potentials and a fit to DFT's volumes"}, "values": {"refractive_index_at_long_wavelengths": 1.93, "electronic_permittivity": 3.72, "refractive_index_at_589_nm": 1.99, "refractive_index_at_589_nm_by_polarisation": {"at 19° from c": 1.95, "at 48° from a": 2.0, "along b": 2.01}, "birefringence_at_long_wavelengths": 0.042, "birefringence_at_589_nm": 0.054, "abbe_number": 21, "onset_of_direct_absorption_at_1_per_μm_eV": 3.75, "onset_above_band_gap_eV": 0.06, "onset_of_direct_absorption_at_10_per_μm_eV": 4.76, "direct_absorption_at_589_nm_per_μm": 0, "efficiency_of_an_ideal_solar_cell_0.5_μm_thick_by_direct_absorption_percent": 0.4}, "ground_state": {"method": "r²SCAN+rVV10", "program": "dft", "energy_above_hull_meV_per_atom": 0, "magnetic_order": "none"}, "notes_on_the_results": {"notes": ["Every transition is moved up by 0.60 eV, which without the coupling would make the least direct gap 4.15 eV, as in HSE06. The coupling narrows r²SCAN's least direct gap by 0.46 eV, to 3.09 eV, which the shift makes 3.69 eV. The band gap is taken as 3.69 eV too, since the change in r²SCAN's would leave the one in HSE06 at 3.70 eV, above that direct gap.", "Some polarisation reaches 1 per μm at 3.70 eV, and at 4.04 eV all of them do, a spread of 0.34 eV. The first polarisation lies along b and the last at 3° from c, 90° apart.", "Up to 11 eV, the mean ε₂, smoothed by 0.1 eV, has peaks of 5.3 at 6.9 eV and 3.4 at 9.0 eV.", "Without the coupling, by the same functional and shift, absorption would reach 1 per μm at 4.24 eV, which is 0.20 eV above its band gap of 4.04 eV; the spread between polarisations would be 0.39 eV; the index at 589 nm would be 1.96; the Abbe number would be 25.0; a film's efficiency would be 0.0%.", "HSE06's own gap with the coupling is 3.44 eV, where this spectrum takes 3.69."]}, "run_times": {"this_property": ["r²SCAN single point, 2 runs (10 atoms): 18 s (36 k-points) and 58 s (144 k-points) on 4 vCPUs (Intel Xeon).", "r²SCAN single point with band energies (10 atoms, 36 k-points, bands at 86 k-points): 12 s on 16 vCPUs (Intel Xeon).", "r²SCAN single point with band energies (10 atoms, 36 k-points, bands at 28 k-points): 28 s on 4 vCPUs (Intel Xeon).", "HSE06 single point with band energies (10 atoms, 24 k-points, bands at 5 k-points): 32 s on 16 vCPUs (Intel Xeon).", "r²SCAN+SOC single point with band energies (10 atoms, 36 k-points, with a search for the band edges over many further k-points): 1.9 min on 16 vCPUs (AMD EPYC).", "r²SCAN+SOC single point with independent-particle optics (10 atoms, 54 k-points, 1,458-point k-mesh for the optics, 144 empty bands): 28 min on 32 vCPUs (Intel Xeon).", "r²SCAN single point with independent-particle optics (10 atoms, 54 k-points, 1,458-point k-mesh for the optics, 72 empty bands): 1.7 min on 16 vCPUs (AMD EPYC).", "r²SCAN single point with independent-particle optics (10 atoms, 81 k-points, 72 empty bands, k·p interpolation between the k-points): 10 min on 4 vCPUs (Intel Xeon).", "Together these used 17 vCPU-hours."]}}